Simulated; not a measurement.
{"formula": "Bi12GeO20", "space_group": "I23", "property": "relaxed structure and ground state", "method": {"name": "revPBE", "program": "dft", "in_general": "The crystal is relaxed with density functional theory in a plane-wave PAW code, using revPBE, a GGA functional, with spin. DFT starts from a learned potential's guess (PET-MAD or PET-OMat) where that lies near the starting structure, and from the starting structure too where the guess goes far. A few collinear magnetic orders are tried wherever a moment survives, and the relaxation keeps the starting symmetry unless such an order lowers it. All this is at 0 K, for perfectly ordered crystals, without zero-point energy, spin–orbit coupling, a Hubbard U or long-range dispersion forces.", "caveats": ["Spin–orbit coupling, which is left out, may narrow this gap. In our tests on 266 insulators with bismuth, pooled over methods from PBE and r²SCAN to hybrids and G₀W₀, it took 0.45 eV off the gap in the median, and up to 1.7."]}, "structure": {"cell": {"a": 10.462}, "sites": [["Bi", "24f", 0.0186, 0.1788, 0.6824], ["Ge", "2a", 0, 0, 0], ["O", "8c", 0.0998, 0.0998, 0.0998], ["O", "8c", 0.3042, 0.3042, 0.3042], ["O", "24f", 0.0111, 0.3677, 0.2572]], "relaxed_in": "revPBE", "starting_structure": "a measured one from the Crystallography Open Database", "before_relaxation": {"space_group": "I23", "cell": {"a": 10.145}, "sites": [["Bi", "24f", 0.0157, 0.1759, 0.6816], ["Ge", "2a", 0, 0, 0], ["O", "8c", 0.0977, 0.0977, 0.0977], ["O", "8c", 0.3019, 0.3019, 0.3019], ["O", "24f", 0.0145, 0.3655, 0.2477]]}}, "values": {"volume_Å3_per_atom": 17.35, "density_g_per_cm3": 8.41, "formation_energy_eV_per_atom": -1.12, "band_gap_eV": 2.59, "least_direct_gap_eV": 2.85, "magnetic_order": "none"}, "measured": ["Measured at an unlisted temperature: a = 10.145 Å (Abrahams et al., Journal of Chemical Physics 47, 4034, 1967; COD 1534137). The relaxed volume is 9.7% larger. In the measured cell, the relaxed fractional coordinates put every atom within 0.11 Å of its measured place."], "notes_on_the_results": {"notes": ["Relaxed Bi₁₂GeO₂₀: space group I23, 33 atoms in the primitive cell, 17.35 Å³ per atom, 8.41 g/cm³", "Neighbours: Bi has 5 O (3 at 2.10 to 2.26 and 2 at 2.65 to 2.72 Å) [1 more O at 3.23 Å]. Ge has 4 O at 1.81 Å [GeO₄ tetrahedron]. O1 has 1 Ge at 1.81 Å and 3 Bi at 2.72 Å. O2 has 3 Bi at 2.26 Å. O3 has 3 Bi (1 at 2.10, 1 at 2.25 and 1 at 2.65 Å, the nearest two 122° apart). The shortest Bi–Bi distance is 3.76 Å and Bi–Ge 3.82 Å.", "Formation energy: −1.120 eV per atom, from rhombohedral Bi (space group R-3m), Ge (space group Fd-3m) and O₂ molecules.", "Magnetism: no moments survive from a start with parallel spins.", "Band gap (revPBE): 2.59 eV, indirect, from Γ to H. The least direct gap is 2.85 eV, at a point near k = (0.51, 0, 0). Spin–orbit coupling, which is left out, may narrow this gap. In our tests on 266 insulators with bismuth, pooled over methods from PBE and r²SCAN to hybrids and G₀W₀, it took 0.45 eV off the gap in the median, and up to 1.7. Here k is in the reciprocal axes of the conventional cell."]}, "run_times": {"this_calculation": ["revPBE single point (33 atoms, 3×3×3 k-mesh, spin-polarised): 57 s on 4 vCPUs (Intel Xeon).", "revPBE relaxation (33 atoms, 3×3×3 k-mesh, 12 steps): 6.3 min on 4 vCPUs (AMD EPYC).", "revPBE relaxation (33 atoms, 4×4×4 k-mesh, 2 steps): 12 s on 16 vCPUs (AMD EPYC).", "revPBE single point with band energies, 2 runs (33 atoms, 3×3×3 k-mesh): 26 s (bands at 33 k-points) and 52 s (bands at 25 k-points) on 16 vCPUs (AMD EPYC).", "revPBE single point with band energies (33 atoms, 3×3×3 k-mesh, bands at 9 k-points): 55 s on 4 vCPUs (Intel Xeon).", "Together these used 57 vCPU-minutes."]}}